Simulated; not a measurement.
{"material": "Pnma Co₂Si(100) on Pnma Ca₃SiO(110)", "family": "metals on semiconductors and insulators", "design": {"substrate": "Ca3SiO", "film": "Co2Si", "fit": 1}, "method": "One abrupt interface between two stoichiometric slabs in vacuum, at 0 K, with the film strained to the substrate. Indices are on the axes of each space group's standard setting. Each crystal was relaxed beforehand in r²SCAN+rVV10 in VASP. The learned potential PET-MAD ranked its faces and endings, and with D3 chose the arrangement, and but for magnetic metals and some other magnets set the film's thinning and inner displacements and each slab's far face, which DFT holds as they are. r²SCAN+rVV10 in our DFT code (PAW, 480 eV, dipole correction) relaxed up to 6 Å on each side of the interface, and the same atoms of each slab alone, for up to three pairs of endings. The values are those of the pair with the highest work of separation less the cost of its two cuts, which is the potential's less what the bare slabs gain in DFT. Band edges are those of the unstrained bulk crystals in HSE06, plus any spin–orbit shift from r²SCAN in VASP, lined up by the atoms' potentials in each slab's middle, and followed to the interface along any field there.", "check_against_measurements": {"summary": "The barriers were compared with published measurements on 249 pairs, whatever face was measured and with a pair's two barriers related by its measured gap, and were 0.45 eV off for electrons and 0.53 for holes (root mean square), with the largest misses on wide gaps. Their differences between two substrates under one metal beat predicting none, though for electrons only narrowly without the gaps of over 5 eV, but those between two metals on one substrate didn't: they were 0.44 eV off against 0.38, though 70% of those measured at 0.2 eV or more had the right sign. The works were compared with those of 62 pairs, mostly from liquid drops on ceramics or glass and then raised by 28% (the median by which the solid metals' calculated surface energies exceed their liquids' measured surface tensions), and were 0.76 J/m² too high on average, most of all on nitrides, SiC and diamond, and their differences were worse than predicting none (1.04 against 0.54 J/m²). The dipole is unchecked. Where two metals' barriers were calculated to differ by 0.65 eV or more, the measured difference was typically a third of that, so a ranking of metals is the calculation's, and may not hold in real contacts. The 25 electron barriers that were calculated at 0.6 eV or less, with 1.5 eV or more for holes, were 0.5 eV too low on average. About a fifth of the library was added after this comparison: most of its magnets, ordered alloys and semimetals, every crystal of over 24 atoms, and those with Pr, Nd or a noble gas. Eleven electron barriers with those metals, seven of them Cr's, were then 0.77 eV off, or 0.43 without Cr on BN, which was 2.2 eV too low. Three more were stopped unfinished.", "properties": {"electron barrier": {"bar": "missed, with an error in a change of substrate of 0.63 eV, against a bar of 0.40 and 1.31 for predicting no change", "least_change_taken_as_resolved": "0.65 eV"}, "hole barrier": {"bar": "missed, with an error in a change of substrate of 0.80 eV, against a bar of 0.40 and 1.71 for predicting no change", "least_change_taken_as_resolved": "0.8 eV"}}, "failed": {"a barrier's change between two metals on one substrate": "an error of 0.44 eV, against a bar of 0.40 and 0.38 for predicting no change", "work of separation": "an error in a change of 1.04 J/m², against a bar of 0.45 and 0.54 for predicting no change"}}, "known_limit": "Against measurements of liquid metals on crystals with a gap, this method's works of separation did worse than predicting no change. They are those of ideal, clean faces, and can be many times the measured ones, above all on diamond, SiC and nitrides.", "warnings": ["Co₂Si is taken to have no magnetic order, and so has no spin here, whether or not r²SCAN would give it a moment.", "Nothing tests how far the two crystals would react in time, or whether this interface could be grown. Other faces, endings or oxygen contents can give very different values."], "caution": "Some of these results are doubtful; see the notes after them.", "substrate": {"formula": "Ca3SiO", "space_group": "Pnma", "lattice_lengths_A": [6.632, 9.374, 6.652], "face": "(110)", "cells_in_the_ending": 1, "outer_planes_before_relaxing": "Ca₃Si, O₂ at 1.4 Å, Ca₆Si₂ at 2.8 Å (the cut goes through a plane of Ca₆Si₂, and leaves it partly filled, with Ca₃Si)", "on_the_relaxed_bare_face": "each element's outermost atom lies at a depth of 0.0 Å for Ca, 0.1 Å for Si and 1.3 Å for O", "hse06_gap_eV": 0.55, "r2scan_rvv10_gap_without_spin_orbit_coupling_eV": 0.27, "spin_orbit_coupling_included": false, "bare_ionisation_energy_eV": 2.56, "bare_electron_affinity_eV": 2.01}, "film": {"formula": "Co2Si", "space_group": "Pnma", "lattice_lengths_A": [4.798, 3.659, 6.982], "face": "(100)", "cells_in_the_ending": 1, "outer_planes_before_relaxing": "Co, CoSi at 0.7 Å, CoSi at 1.3 Å, Co at 2.0 Å", "on_the_relaxed_bare_face": "each element's outermost atom lies at a depth of 0.0 Å for Co and 0.5 Å for Si", "note": "The lattice lengths are the unstrained crystal's, and the bare levels the strained film's.", "bare_work_function_eV": 4.54}, "fit": "3 cells of Co₂Si(100) on 1 of Ca₃SiO(110), with [001] along [001], in 76.4 Å² and 180 atoms; the film is strained by +4.6% and −4.7% in the plane and +0.3% along its normal", "values": {"electron_barrier_eV": 0.88, "hole_barrier_eV": -0.33, "work_of_separation_J_per_m2": 2.3, "shortest_distance_across_A": 2.38, "interface_dipole_eV": 1.66}, "standard_errors": {"work_of_separation_J_per_m2": 0.02, "electron_barrier_eV": 0.33, "hole_barrier_eV": 0.33, "interface_dipole_eV": 0.33}, "definitions": {"electron_barrier_eV": "The substrate's conduction edge less the Fermi level.", "hole_barrier_eV": "The Fermi level less the substrate's valence edge.", "work_of_separation_J_per_m2": "The energy to part the interface into two relaxed slabs, with the film still strained.", "shortest_distance_across_A": "The shortest distance between an atom of the substrate and one of the film.", "interface_dipole_eV": "How far joining raises the film's levels against the substrate's, from where a common vacuum level puts them.", "standard_errors": "Rough allowances for tied endings, a field in a slab, charge in r²SCAN's bands or a semimetal's gap on the k-mesh. They aren't statistical, and leave out the method's own error."}, "search": ["the learned potential PET-MAD, with D3's dispersion, relaxed 126 placings of 9 pairs of endings, and has a work of separation of 2.43 J/m² for this one", "Ca₃SiO ends, before relaxing and in one cell of its face, in Ca₃Si, O₂ at 1.4 Å, Ca₆Si₂ at 2.8 Å (the cut goes through a plane of Ca₆Si₂, and leaves it partly filled, with Ca₃Si)", "Co₂Si ends, before relaxing and in one cell of its face, in Co, CoSi at 0.7 Å, CoSi at 1.3 Å, Co at 2.0 Å"], "other_endings": ["in the same DFT with Ca₃SiO ending in Ca₃Si, O₂ at 1.5 Å, Ca₆Si₂ at 2.8 Å (the cut goes through a plane of Ca₆Si₂, and leaves it partly filled, with Ca₃Si), which ranks 0.05 J/m² behind: electron barrier 0.91 eV, hole barrier −0.36 eV, dipole +1.63 eV and work of separation 2.27 J/m², with a bare ionisation energy of 2.56 eV for Ca₃SiO and Si–Si nearest across (its joined cell's furthest atom, of Ca, moved 1.66 Å; less sure, for charge in r²SCAN's own bands, a negative barrier, a rearranged joined cell and the start of a reaction or of mixing)", "in the same DFT with Ca₃SiO ending in Ca₃Si, O₂ at 1.4 Å, Ca₆Si₂ at 2.7 Å (the cut goes through a plane of Ca₆Si₂, and leaves it partly filled, with Ca₃Si), which ranks 0.13 J/m² behind: electron barrier 0.91 eV, hole barrier −0.35 eV, dipole +1.51 eV and work of separation 2.21 J/m², with a bare ionisation energy of 2.67 eV for Ca₃SiO and Co–Si nearest across (its joined cell's furthest atom, of Ca, moved 1.96 Å; less sure, for charge in r²SCAN's own bands, a negative barrier, a rearranged joined cell and the start of a reaction or of mixing)", "another pair of endings ties with the first, in this ranking or in the potential's alone, so its values could have come first"], "bonding": "shortest distance across 2.38 Å (Si–Si, the film's atom first); contacts within 1.17 times their covalent radii and 0.7 Å of both atoms' shortest: Si–Si 1.3 per nm² at 2.38 Å, Co–Si 5.2 per nm² at 2.42–2.57 Å, Co–Ca 14.4 per nm² at 2.78–3.36 Å, Si–Ca 10.5 per nm² at 2.90–3.22 Å", "structure": {"cell_A": [[6.652, 0.0, 0.0], [0.0, 11.483, 0.0], [0.0, 0.0, 50.4]], "symbols": "Ca Ca Si Ca O O Ca Ca Si Ca Ca Si Ca Ca O O Ca Ca Si Ca Ca Si Ca Ca O O Ca Ca Si Ca Ca Si Ca Ca O O Ca Ca Si Ca Ca Si Ca Ca O O Ca Ca Si Ca Ca Si Ca Ca O O Ca Ca Si Ca Ca Si Ca Ca O O Ca Ca Si Ca Ca Si Ca Ca O O Ca Ca Si Ca Ca Si Ca Ca O O Ca Si Ca Ca Co Co Si Si Co Co Co Co Si Si Co Co Co Co Si Si Co Co Co Co Si Si Co Co Co Co Si Si Co Co Co Co Si Si Co Co Co Co Si Si Co Co Co Co Si Si Co Co Co Co Si Si Co Co Co Co Si Si Co Co Co Co Si Si Co Co Co Co Si Si Co Co Co Co Si Si Co Co Co Co Si Si Co Co Co Co Si Si Co Co", "substrate_atoms": 90, "positions_from_the_learned_potential_A": [[5.4, 5.03, 7.05], [2.93, 7.65, 6.85], [6.51, 7.64, 6.95], [5.4, 10.34, 6.87], [6.63, 11.4, 8.24], [3.45, 5.81, 8.11], [1.7, 1.02, 9.0], [4.79, 7.08, 9.51], [6.56, 3.7, 9.54], [0.45, 9.51, 9.36], [3.51, 3.98, 9.56], [3.44, 9.74, 9.4], [1.38, 6.29, 9.26], [5.17, 0.86, 9.62], [3.3, 1.93, 10.68], [0.04, 7.64, 10.79], [1.58, 2.89, 11.96], [5.19, 8.86, 12.12], [3.32, 5.71, 12.13], [3.07, 11.46, 12.02], [6.44, 5.73, 12.11], [0.03, 0.03, 12.21], [1.83, 8.36, 12.09], [4.95, 2.76, 12.22], [0.0, 3.82, 13.45], [3.33, 9.56, 13.45], [1.71, 4.88, 14.67], [4.95, 10.67, 14.75], [0.0, 7.64, 14.79], [0.22, 1.9, 14.8], [3.54, 7.65, 14.8], [3.33, 1.92, 14.81], [1.62, 10.37, 14.85], [5.03, 4.68, 14.92], [3.33, 5.73, 16.15], [0.0, 11.48, 16.15], [1.62, 6.79, 17.38], [5.03, 1.1, 17.45], [3.32, 9.55, 17.49], [3.11, 3.82, 17.5], [6.43, 9.56, 17.51], [6.65, 3.83, 17.52], [1.71, 0.8, 17.56], [4.95, 6.59, 17.63], [0.0, 7.65, 18.86], [3.33, 1.91, 18.86], [1.71, 8.71, 20.09], [4.95, 3.02, 20.16], [0.0, 11.47, 20.2], [0.22, 5.73, 20.21], [3.54, 11.48, 20.22], [3.33, 5.75, 20.23], [1.62, 2.71, 20.27], [5.03, 8.51, 20.34], [3.33, 9.56, 21.57], [0.0, 3.82, 21.57], [1.62, 10.62, 22.79], [5.03, 4.93, 22.87], [3.32, 1.9, 22.91], [3.11, 7.65, 22.92], [6.43, 1.91, 22.92], [6.65, 7.66, 22.93], [1.71, 4.63, 22.97], [4.95, 10.42, 23.05], [0.0, 11.48, 24.27], [3.33, 5.74, 24.27], [1.85, 0.92, 25.39], [4.81, 6.88, 25.77], [6.65, 3.84, 25.4], [0.01, 9.58, 25.65], [3.65, 3.87, 25.8], [3.3, 9.59, 25.54], [1.46, 6.47, 25.65], [5.2, 1.08, 25.82], [3.3, 1.84, 26.88], [6.58, 7.67, 27.04], [1.4, 2.86, 27.81], [5.15, 8.85, 28.73], [3.22, 5.75, 28.28], [3.37, 11.42, 28.15], [6.41, 5.74, 28.63], [0.09, 0.01, 28.19], [1.8, 8.59, 28.05], [5.25, 2.6, 29.73], [0.3, 3.78, 29.41], [3.13, 9.58, 29.55], [1.83, 3.93, 30.93], [6.33, 7.54, 31.2], [2.8, 7.54, 30.84], [1.62, 10.95, 30.83], [1.65, 3.66, 43.55], [3.95, 3.66, 42.82], [6.15, 3.66, 42.92], [2.76, 5.58, 42.79], [0.58, 5.58, 42.23], [4.93, 5.58, 41.73], [1.99, 3.66, 41.33], [6.32, 3.66, 40.64], [4.1, 3.66, 40.51], [0.75, 5.58, 40.0], [2.97, 5.58, 39.98], [5.28, 5.58, 39.27], [1.56, 3.66, 38.96], [3.87, 3.67, 38.28], [6.1, 3.66, 38.15], [2.77, 5.58, 37.69], [0.55, 5.57, 37.54], [4.88, 5.55, 36.87], [1.96, 3.64, 36.55], [6.3, 3.65, 35.88], [4.08, 3.64, 35.73], [0.72, 5.56, 35.24], [2.96, 5.57, 35.27], [5.27, 5.49, 34.45], [1.5, 3.71, 34.06], [3.86, 3.64, 33.47], [6.03, 3.78, 32.9], [2.76, 5.61, 33.06], [0.54, 5.75, 32.73], [4.85, 5.76, 32.12], [1.65, 7.49, 43.55], [3.95, 7.49, 42.82], [6.15, 7.49, 42.92], [2.76, 9.4, 42.79], [0.58, 9.41, 42.23], [4.93, 9.4, 41.73], [1.99, 7.49, 41.33], [6.32, 7.49, 40.64], [4.1, 7.49, 40.51], [0.75, 9.41, 40.0], [2.97, 9.4, 39.98], [5.28, 9.4, 39.27], [1.56, 7.49, 38.96], [3.87, 7.5, 38.28], [6.1, 7.49, 38.15], [2.77, 9.4, 37.69], [0.55, 9.41, 37.55], [4.89, 9.43, 36.88], [1.95, 7.49, 36.61], [6.29, 7.48, 35.88], [4.07, 7.49, 35.88], [0.73, 9.41, 35.26], [2.97, 9.41, 35.28], [5.27, 9.47, 34.48], [1.59, 7.49, 34.23], [3.84, 7.5, 33.66], [6.04, 7.48, 33.55], [2.72, 9.4, 33.08], [0.52, 9.24, 32.75], [4.83, 9.26, 32.15], [1.65, 11.32, 43.55], [3.95, 11.32, 42.82], [6.15, 11.32, 42.92], [2.76, 1.75, 42.79], [0.58, 1.75, 42.23], [4.93, 1.75, 41.73], [1.99, 11.32, 41.33], [6.32, 11.32, 40.64], [4.1, 11.32, 40.51], [0.75, 1.75, 40.0], [2.97, 1.75, 39.98], [5.28, 1.75, 39.27], [1.56, 11.32, 38.96], [3.87, 11.32, 38.28], [6.1, 11.32, 38.15], [2.77, 1.75, 37.69], [0.54, 1.75, 37.55], [4.87, 1.75, 36.87], [1.96, 11.34, 36.56], [6.29, 11.33, 35.88], [4.08, 11.34, 35.77], [0.74, 1.75, 35.26], [2.95, 1.75, 35.13], [5.28, 1.75, 34.5], [1.49, 11.27, 34.08], [3.85, 11.31, 33.52], [6.02, 11.19, 32.95], [2.65, 1.71, 32.87], [0.43, 1.74, 32.87], [4.81, 1.71, 32.27]], "relaxed_positions_A": [[5.4, 5.03, 7.05], [2.93, 7.65, 6.85], [6.51, 7.64, 6.95], [5.4, 10.34, 6.87], [6.63, 11.4, 8.24], [3.45, 5.81, 8.11], [1.7, 1.02, 9.0], [4.79, 7.08, 9.51], [6.56, 3.7, 9.54], [0.45, 9.51, 9.36], [3.51, 3.98, 9.56], [3.44, 9.74, 9.4], [1.38, 6.29, 9.26], [5.17, 0.86, 9.62], [3.3, 1.93, 10.68], [0.04, 7.64, 10.79], [1.58, 2.89, 11.96], [5.19, 8.86, 12.12], [3.32, 5.71, 12.13], [3.07, 11.46, 12.02], [6.44, 5.73, 12.11], [0.03, 0.03, 12.21], [1.83, 8.36, 12.09], [4.95, 2.76, 12.22], [0.0, 3.82, 13.45], [3.33, 9.56, 13.45], [1.71, 4.88, 14.67], [4.95, 10.67, 14.75], [0.0, 7.64, 14.79], [0.22, 1.9, 14.8], [3.54, 7.65, 14.8], [3.33, 1.92, 14.81], [1.62, 10.37, 14.85], [5.03, 4.68, 14.92], [3.33, 5.73, 16.15], [0.0, 11.48, 16.15], [1.62, 6.79, 17.38], [5.03, 1.1, 17.45], [3.32, 9.55, 17.49], [3.11, 3.82, 17.5], [6.43, 9.56, 17.51], [6.65, 3.83, 17.52], [1.71, 0.8, 17.56], [4.95, 6.59, 17.63], [0.0, 7.65, 18.86], [3.33, 1.91, 18.86], [1.71, 8.71, 20.09], [4.95, 3.02, 20.16], [0.0, 11.47, 20.2], [0.22, 5.73, 20.21], [3.54, 11.48, 20.22], [3.33, 5.75, 20.23], [1.62, 2.71, 20.27], [5.03, 8.51, 20.34], [3.33, 9.56, 21.57], [0.0, 3.82, 21.57], [1.62, 10.62, 22.79], [5.03, 4.93, 22.87], [3.32, 1.9, 22.91], [3.11, 7.65, 22.92], [6.43, 1.91, 22.92], [6.65, 7.66, 22.93], [1.71, 4.63, 22.97], [4.95, 10.42, 23.05], [0.0, 11.48, 24.27], [3.33, 5.74, 24.27], [1.84, 0.94, 25.38], [4.84, 6.86, 25.72], [6.66, 3.85, 25.42], [0.01, 9.57, 25.63], [3.61, 3.85, 25.78], [3.29, 9.57, 25.58], [1.48, 6.49, 25.63], [5.17, 1.08, 25.81], [3.28, 1.84, 26.9], [6.57, 7.66, 27.04], [1.37, 2.82, 27.86], [5.09, 8.83, 28.69], [3.22, 5.7, 28.39], [3.34, 11.41, 28.15], [6.41, 5.73, 28.58], [0.07, -0.01, 28.2], [1.75, 8.59, 28.09], [5.08, 2.71, 29.67], [0.21, 3.77, 29.4], [3.1, 9.57, 29.56], [1.72, 3.94, 30.94], [6.35, 7.56, 31.22], [2.82, 7.55, 30.87], [1.55, 10.95, 30.84], [1.65, 3.67, 43.61], [3.94, 3.67, 42.88], [6.15, 3.67, 42.98], [2.76, 5.58, 42.86], [0.58, 5.58, 42.29], [4.92, 5.58, 41.79], [1.99, 3.66, 41.4], [6.32, 3.67, 40.7], [4.1, 3.67, 40.57], [0.75, 5.58, 40.07], [2.97, 5.58, 40.04], [5.27, 5.58, 39.33], [1.56, 3.67, 39.02], [3.87, 3.67, 38.35], [6.09, 3.67, 38.21], [2.77, 5.58, 37.75], [0.55, 5.58, 37.59], [4.89, 5.56, 36.93], [1.98, 3.63, 36.58], [6.31, 3.67, 35.95], [4.09, 3.61, 35.73], [0.75, 5.58, 35.3], [2.99, 5.56, 35.31], [5.29, 5.5, 34.5], [1.55, 3.79, 34.09], [3.9, 3.64, 33.48], [6.08, 3.73, 32.97], [2.81, 5.6, 33.06], [0.58, 5.74, 32.81], [4.91, 5.76, 32.15], [1.65, 7.49, 43.61], [3.94, 7.49, 42.88], [6.15, 7.5, 42.98], [2.76, 9.41, 42.86], [0.58, 9.41, 42.29], [4.92, 9.41, 41.79], [1.99, 7.49, 41.4], [6.32, 7.5, 40.7], [4.1, 7.49, 40.57], [0.75, 9.41, 40.07], [2.97, 9.41, 40.04], [5.27, 9.41, 39.33], [1.56, 7.5, 39.02], [3.87, 7.5, 38.35], [6.09, 7.49, 38.21], [2.77, 9.41, 37.75], [0.55, 9.41, 37.6], [4.89, 9.43, 36.94], [1.95, 7.49, 36.65], [6.3, 7.48, 35.94], [4.08, 7.49, 35.9], [0.76, 9.4, 35.31], [2.99, 9.43, 35.33], [5.29, 9.42, 34.55], [1.65, 7.48, 34.27], [3.86, 7.5, 33.68], [6.08, 7.47, 33.59], [2.8, 9.41, 33.09], [0.59, 9.23, 32.84], [4.91, 9.25, 32.22], [1.65, 11.32, 43.61], [3.94, 11.32, 42.88], [6.15, 11.32, 42.98], [2.76, 1.75, 42.86], [0.58, 1.75, 42.29], [4.92, 1.75, 41.79], [1.99, 11.32, 41.4], [6.32, 11.32, 40.7], [4.1, 11.32, 40.57], [0.75, 1.76, 40.07], [2.97, 1.75, 40.04], [5.27, 1.75, 39.33], [1.56, 11.32, 39.02], [3.87, 11.33, 38.35], [6.09, 11.32, 38.21], [2.77, 1.75, 37.75], [0.54, 1.75, 37.64], [4.86, 1.77, 36.92], [1.96, 11.36, 36.59], [6.3, 11.33, 35.9], [4.07, 11.39, 35.81], [0.77, 1.76, 35.42], [2.93, 1.75, 34.98], [5.33, 1.79, 34.53], [1.58, 11.2, 34.12], [3.94, 11.3, 33.59], [6.13, 11.21, 33.11], [2.98, 1.69, 32.68], [0.77, 1.74, 33.14], [5.18, 1.66, 32.24]], "largest_force_eV_per_A": 0.05}, "notes_on_the_results": {"warnings": ["Ca₃SiO's bare levels, and so the dipole, are those of its partly filled plane, and may be far from a real surface's. So may the line-up, where the crystals hardly bond.", "The Fermi level has reached r²SCAN's own valence band, whose carriers hold it back, so the barriers are less sure. The edges are read just behind the relaxed atoms.", "A negative barrier's size isn't reliable, since the edges were corrected after the charge had settled, and the k-mesh misses the band's extremum. It means that there is little or no barrier, and that the other is about the gap.", "The joined cell has rearranged, moving an atom of Ca in Ca₃SiO by 1.2 Å, and another search could end elsewhere.", "The crystals have begun to react or mix, and the values include that. These atoms have lost at least half of their shortest bonds to their own crystal, and are bonded to the other: 1 Ca of Ca₃SiO (from O to Co).", "Co₂Si relaxed to a volume 6% under that of the measured structure from which it started."]}, "run_times": ["structure search with the learned potential PET-MAD and D3 (180 atoms): 560 s on 16 vCPUs (Intel Xeon).", "r²SCAN+rVV10 potentials and edges of a bulk crystal in our DFT code (20 atoms): 6 s on 16 vCPUs (AMD EPYC).", "HSE06 band edges of a bulk crystal in our DFT code (20 atoms): 9 s on 60 vCPUs (AMD EPYC).", "r²SCAN+rVV10 relaxation of a slab in our DFT code, 8 runs (90 to 180 atoms): 222 to 3,908 s each on 16 vCPUs (Intel Xeon).", "r²SCAN+rVV10 single point of a slab in our DFT code, 3 runs (180 atoms): 926 to 1,107 s each on 60 vCPUs (Intel Xeon).", "r²SCAN+rVV10 single point of a slab in our DFT code, 4 runs (90 atoms): 351 to 428 s each on 16 vCPUs (Intel Xeon)."]}